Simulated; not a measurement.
{"formula": "CdBeSe2", "space_group": "Pna2_1", "property": "point defect", "of": {"defect": "Li on Cd's site"}, "method": {"name": "HSE06 supercell at one k-point, with the atoms held where r²SCAN left them after a search in PBEsol, and corrected for its size", "program": "VASP 6.6.1, with our DFT code for the band gap and the permittivities, and pydefect 0.10.1 for the correction", "known_error": "Only two deep acceptors' levels were checked, which were 0.06 and 0.13 eV deeper than measured; it binds localised holes less deeply than our study in r²SCAN, by up to 2 eV in the widest gaps."}, "notes": ["Charges from +1 to −1 were calculated, in a supercell of 64 atoms whose images lie 12.4 Å apart. There, at one mean-value k-point, away from Γ, VASP relaxed eight defect structures with PBEsol, and then, with r²SCAN, the best at each charge that the defect held. A relaxation stops, often at its first step in the second functional, once it is predicted to gain under 4 meV more in the first or 8 meV in the second, and that gain is counted. One that runs out of steps may have up to 50 meV left. The size correction (after Kumagai and Oba) uses a static permittivity of 9.0 to 9.7 by axis.", "Only the nearest neighbours are listed, so longer bonds may be left out.", "The remaining notes are on the crystal's structure and ground state.", "The gap in r²SCAN is typically 20 to 30% too narrow, by our tests."], "caution": "Some of these results are doubtful; see the notes after them.", "values": {"host_band_gap_eV": 2.81, "stable_charges": [0, -1], "further_charges_may_be_stable": true, "transition_levels": [{"charges": "0/-1", "above_valence_band_eV": 0.1, "below_conduction_band_eV": 2.72, "kind": "shallow acceptor"}]}, "structure": {"cell": {"a": 6.785, "b": 8.032, "c": 6.525}, "sites": [["Cd", "4a", 0.0887, 0.1227, 0], ["Be", "4a", 0.0719, 0.6258, 0.0014], ["Se", "4a", 0.0534, 0.5982, 0.6575], ["Se", "4a", 0.109, 0.1518, 0.5961]], "relaxed_in": "r²SCAN", "starting_structure": "a calculated one from the Alexandria database"}, "ground_state": {"method": "r²SCAN", "program": "our DFT code", "energy_above_hull_meV_per_atom": 26, "magnetic_order": "none"}, "notes_on_the_results": {"notes": ["VASP then ran HSE06 on two of the defect's structures and on the perfect cell, with the atoms held. Those are the states that were stable in r²SCAN or might become so, and the hybrid hasn't tested any other charge. The valence-band top is the perfect cell's highest level, moved by r²SCAN's step from its k-point to the true top, and the gap of 2.8 eV is HSE06's by our DFT code.", "As the Fermi level rises through the gap, the defect's charge goes from 0 to −1. (0/−1) is shallow: no deeper state of its hole was found, and a hydrogen-like model with a calculated band mass of 0.61 free-electron masses binds it by roughly 0.096 eV. No positive state was found to be stable in the gap (but no starting structure put a second hole into the first one's distortion).", "Counting from the valence-band top, the study from r²SCAN's energies, in the same gap, has (0/−1) at 0.29 eV. That study's energy at a charge of 0 isn't plain r²SCAN's, whose self-interaction tends to spread a carrier. The trapped hole's energy is taken from its orbital, as calculated in the same structure without that carrier.", "At a charge of −1, it has 4 Se at 2.54 to 2.57 Å, where Cd had 4 Se at 2.65 Å.", "A shallow level's depth isn't the hybrid's own, since the model takes its mass and permittivity from the study in r²SCAN. HSE06 often makes so wide a gap too narrow, by a few tenths of an eV or, in the widest, by over 2 eV, so levels may lie further from one edge or both than is given, and one just inside the true gap may be missed."]}, "run_times": {"this_property": ["Our DFT code, r²SCAN single point (16 atoms, 36 k-points): 16 s on 4 vCPUs (AMD EPYC).", "Our DFT code, HSE06 single point (16 atoms, 36 k-points): 1.8 min on 16 vCPUs (AMD EPYC).", "Our DFT code, r²SCAN single point with band energies (16 atoms, 54 k-points, bands at 4 k-points): 22 s on 4 vCPUs (AMD EPYC).", "Our DFT code, r²SCAN DFPT Γ-point phonons, permittivity and Born charges with their ground state (16 atoms, 48 k-points, further k-points of its own for the field's response): 2.9 min on 16 vCPUs (AMD EPYC).", "pydefect, finite-size charge corrections, 16 runs: 2 s each on 4 vCPUs (AMD EPYC), summing to 32 s.", "Its runs, timed or not, include those on the perfect crystal, and the semilocal search for the defect's structures."]}}